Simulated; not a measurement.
{"material": "amorphous SiO₂/largely crystalline HfO₂ with an oxide layer of 50% Ba and 50% Ta", "family": "dipole layers between amorphous silica and largely crystalline hafnia", "design": {"dopant": "Ta", "codopant": "Ba", "share": 50}, "added_cations_1e14_per_cm2": {"Ba": 3.63, "Ta": 3.63}, "method": "Learned potentials made this structure. NEP89 quenched the two films, and PET-MAD relaxed them, and then, with every mass set to 25 u, melted the middle of the stack at 5000 K, held it at 3200 K for 4.5 ps, cooled it to 1400 K in 9 ps and then to 100 K, and relaxed it. r²SCAN at 500 eV (PAW, Γ point, dipole correction) then relaxed it for up to 12 steps, towards 0.12 eV/Å. Atoms tagged 0 stayed where the potentials put them, and those tagged 2 moved as one body. The undoped stacks' and crystalline oxides' values were calculated beforehand in the DFT code, with the same PAW files. A threshold shift is the vacuum step of a blank, which is the same stack with a layer of HfO₂, less this stack's.", "check_against_measurements": "This method missed its check: for six elements, differences between mean shifts were 0.32 V off, where 0.25 was allowed and predicting no change gives 0.44. That supports a large change's direction, and not its size. The other quantities are unchecked. No measured shift was compared for Ba.", "limits": "There is no silicon channel, gate metal or fixed charge, and the layer was put at the interface by hand. The potentials have no explicit long-range electrostatics. PET-MAD's energies favour large dipoles more than r²SCAN's do, so it probably exaggerates differences between layers. The slab's free faces can set its gap. The melt's height is fixed by an assumed volume for each oxide, which the added thickness mostly repeats.", "note": "This is one small glass. Its step scatters from glass to glass by 0.6 to 1.2 V, depending on the layer, so only the mean of many is a prediction. A state's shares are as the DFT code divides it among the atoms, and another division would give other shares.", "zero_of_the_shifts": "The blank only adds HfO₂ to HfO₂, which should shift nothing, yet its vacuum step lies 0.26 ± 0.05 V from that of the stack with no layer, for an unknown cause. So the zero of these shifts is unsure by about that much, and those from the blank were mostly more negative than the measured ones.", "threshold_shift_of_all_cells_V": {"mean": -0.731, "standard_error": 0.082, "cells": 128, "mean_from_the_stack_with_no_layer": -0.466}, "r2SCAN": {"vacuum_step_hafnia_less_silica_eV": -1.166, "slab_gap_eV": 3.785, "highest_filled_state_shares": {"Si": 0.0, "O": 0.95, "Hf": 0.05, "Ba": 0.0, "Ta": 0.0}, "lowest_empty_state_shares": {"Si": 0.01, "O": 0.35, "Hf": 0.05, "Ba": 0.01, "Ta": 0.58}, "threshold_shift_V": -0.23, "largest_force_left_eV_per_angstrom": 0.653, "dopants": {"Ba": {"effective_coordination_number": 5.03, "oxygen_bond_angstrom": 2.71, "share_of_its_oxygens_on_Si": 0.4, "share_of_its_oxygens_on_Hf": 0.5}, "Ta": {"effective_coordination_number": 4.84, "oxygen_bond_angstrom": 1.919, "share_of_its_oxygens_on_Si": 0.06, "share_of_its_oxygens_on_Hf": 0.62}}, "Si_O_Si_bridges": 46, "oxygens_on_one_Si": 5, "O_O_bonds": 0}, "structure_from_the_learned_potentials": {"cell_angstrom": [10.5, 10.5, 30.0], "elements": "Si O O Si O O O O O O O O O O Si O O O O Si O Si O Si O O O Si O O Si O Si Si O O O O O Si O O Si Si Si Si Si O O O O O O Si Si O O O Si Si Si Si O O O O O O Si Si O O O O Hf O O Hf Hf O O Hf O O O O O Hf Hf O O Hf Hf O O Hf O O O O O Hf O O O Hf Hf Hf O O Hf O O O Hf O O O O O O O O Hf O Hf Hf Hf Hf O O O O O O O O Hf Hf Hf Hf O O O O Ba Ta O O O O Ba O O O Ta Ba O O Ta O O O Ta O Ba", "tags": "1001111100110100100000001010110110011001000101000001100100111100111110012212212222211111122211212111212122211212122211221122112121112212122211111111111111111111111111", "positions_angstrom": [[5.758, 5.452, 10.005], [6.033, 1.217, 6.41], [3.886, 8.082, 8.726], [1.909, 3.83, 13.157], [1.406, 0.793, 11.496], [0.35, 6.582, 11.903], [9.603, 0.893, 10.113], [6.545, 4.064, 10.514], [4.447, 2.524, 8.137], [1.002, 2.716, 5.373], [2.892, 2.591, 12.795], [8.366, 2.418, 11.75], [8.086, 0.843, 8.096], [1.496, 7.918, 9.893], [3.244, 1.565, 8.666], [6.092, 9.52, 7.942], [0.891, 4.004, 11.912], [9.304, 9.105, 8.145], [6.905, 5.936, 6.139], [1.547, 9.244, 5.977], [5.449, 5.414, 8.389], [9.769, 4.477, 8.606], [0.288, 3.91, 7.506], [2.596, 6.413, 6.1], [5.64, 9.271, 13.142], [10.462, 9.365, 5.698], [8.039, 9.74, 10.433], [6.982, 0.121, 7.112], [2.897, 5.129, 13.269], [4.357, 5.4, 10.938], [2.14, 1.703, 5.988], [8.868, 4.918, 11.59], [3.884, 6.076, 12.33], [4.805, 9.402, 8.913], [7.857, 9.764, 6.044], [8.852, 3.426, 9.392], [2.94, 7.376, 12.03], [8.753, 5.523, 7.916], [1.642, 5.239, 5.502], [2.843, 1.506, 11.605], [5.622, 3.816, 6.238], [9.032, 7.354, 6.081], [8.516, 5.862, 6.352], [8.396, 0.744, 11.373], [4.952, 2.414, 6.586], [0.498, 10.488, 12.558], [9.152, 8.893, 6.51], [4.192, 6.049, 6.081], [2.104, 0.169, 5.436], [2.278, 7.878, 5.395], [9.487, 4.816, 5.491], [3.022, 2.118, 10.145], [1.138, 0.414, 13.97], [5.515, 5.344, 6.753], [2.284, 7.912, 8.477], [5.278, 9.481, 10.443], [2.138, 6.531, 7.655], [2.01, 1.713, 7.624], [8.856, 10.332, 9.13], [1.456, 7.706, 11.489], [10.459, 5.147, 11.286], [8.08, 3.675, 10.792], [3.814, 0.082, 8.504], [1.738, 9.137, 7.581], [0.196, 5.224, 9.706], [0.835, 8.94, 12.293], [6.616, 6.709, 10.392], [6.764, 0.724, 11.893], [5.495, 10.208, 11.868], [0.465, 4.179, 5.916], [3.65, 2.209, 5.639], [4.064, 0.54, 12.054], [7.348, 10.08, 24.56], [2.1, 3.069, 24.578], [6.722, 7.171, 19.133], [2.1, 10.073, 24.566], [4.543, 6.566, 24.627], [0.839, 1.623, 15.503], [5.972, 3.069, 23.086], [9.787, 3.072, 24.624], [7.347, 3.076, 24.554], [0.727, 10.074, 23.094], [9.789, 6.576, 24.618], [2.95, 5.611, 20.087], [3.488, 10.197, 17.46], [2.74, 9.774, 20.205], [8.922, 3.388, 19.781], [4.1, 1.995, 17.509], [4.826, 4.635, 20.15], [2.1, 6.576, 24.576], [4.543, 3.064, 24.622], [0.729, 3.075, 23.103], [2.047, 3.693, 19.814], [8.412, 7.344, 17.817], [10.112, 4.823, 22.808], [3.77, 0.991, 20.751], [2.136, 8.321, 22.614], [2.688, 7.56, 18.028], [6.192, 3.372, 20.987], [7.704, 8.898, 19.907], [7.384, 8.323, 22.609], [1.447, 10.43, 18.5], [10.111, 8.325, 22.802], [0.621, 2.893, 20.995], [2.139, 4.826, 22.621], [8.642, 8.324, 24.191], [3.392, 1.316, 24.199], [7.731, 4.727, 20.593], [0.938, 0.003, 16.648], [7.386, 4.831, 22.605], [9.563, 1.487, 20.64], [4.543, 10.066, 24.624], [8.533, 6.516, 20.287], [9.789, 10.074, 24.617], [8.639, 1.324, 24.188], [7.383, 1.324, 22.602], [6.053, 9.546, 17.832], [0.715, 6.895, 20.96], [10.111, 1.327, 22.804], [4.856, 1.317, 22.803], [2.49, 1.661, 19.162], [5.953, 6.261, 20.964], [4.861, 4.82, 22.811], [3.392, 8.316, 24.2], [9.524, 2.143, 16.156], [2.394, 7.671, 20.063], [8.639, 4.823, 24.191], [9.689, 8.205, 20.493], [5.973, 10.07, 23.092], [1.099, 3.541, 14.5], [3.624, 3.056, 20.939], [7.913, 1.085, 19.51], [2.136, 1.328, 22.614], [4.86, 8.317, 22.809], [7.471, 6.622, 14.932], [7.349, 6.575, 24.57], [2.563, 2.187, 16.264], [0.73, 6.574, 23.099], [5.978, 6.57, 23.097], [3.395, 4.817, 24.204], [9.651, 3.114, 17.909], [5.81, 7.039, 17.183], [6.542, 5.078, 18.966], [4.081, 7.859, 15.64], [10.425, 1.339, 18.828], [7.153, 2.79, 14.837], [5.53, 6.57, 15.232], [5.073, 4.888, 15.542], [3.899, 3.845, 18.396], [5.413, 1.717, 16.105], [4.74, 7.915, 19.4], [7.754, 7.708, 12.164], [10.437, 6.475, 15.836], [5.488, 10.215, 21.029], [10.228, 10.142, 21.04], [8.748, 6.286, 16.373], [3.82, 10.359, 14.671], [0.847, 4.027, 18.144], [0.62, 8.627, 19.134], [4.318, 8.448, 17.578], [5.118, 6.49, 13.305], [8.519, 4.495, 16.885], [9.38, 0.181, 12.612], [6.53, 10.391, 19.443], [5.079, 1.269, 19.186], [2.277, 5.308, 16.306]]}, "structure_after_r2SCAN": {"cell_angstrom": [10.5, 10.5, 30.0], "elements": "Si O O Si O O O O O O O O O O Si O O O O Si O Si O Si O O O Si O O Si O Si Si O O O O O Si O O Si Si Si Si Si O O O O O O Si Si O O O Si Si Si Si O O O O O O Si Si O O O O Hf O O Hf Hf O O Hf O O O O O Hf Hf O O Hf Hf O O Hf O O O O O Hf O O O Hf Hf Hf O O Hf O O O Hf O O O O O O O O Hf O Hf Hf Hf Hf O O O O O O O O Hf Hf Hf Hf O O O O Ba Ta O O O O Ba O O O Ta Ba O O Ta O O O Ta O Ba", "tags": "1001111100110100100000001010110110011001000101000001100100111100111110012212212222211111122211212111212122211212122211221122112121112212122211111111111111111111111111", "positions_angstrom": [[5.675, 5.455, 10.014], [6.033, 1.217, 6.41], [3.886, 8.082, 8.726], [1.779, 3.622, 13.176], [1.654, 0.418, 11.45], [0.336, 6.388, 11.948], [9.698, 0.822, 10.12], [6.455, 4.053, 10.46], [4.447, 2.524, 8.137], [1.002, 2.716, 5.373], [2.795, 2.431, 12.787], [8.12, 2.279, 11.559], [8.086, 0.843, 8.096], [1.5, 7.82, 9.899], [3.244, 1.565, 8.666], [6.092, 9.52, 7.942], [0.71, 3.771, 11.962], [9.304, 9.105, 8.145], [6.905, 5.936, 6.139], [1.547, 9.244, 5.977], [5.449, 5.414, 8.389], [9.769, 4.477, 8.606], [0.288, 3.91, 7.506], [2.596, 6.413, 6.1], [5.534, 8.998, 13.067], [10.462, 9.365, 5.698], [8.03, 9.761, 10.406], [6.982, 0.121, 7.112], [2.739, 4.952, 13.227], [4.263, 5.377, 10.932], [2.14, 1.703, 5.988], [8.782, 4.793, 11.565], [3.763, 5.938, 12.369], [4.805, 9.402, 8.913], [7.857, 9.764, 6.044], [8.808, 3.409, 9.327], [2.837, 7.281, 12.128], [8.753, 5.523, 7.916], [1.642, 5.239, 5.502], [2.952, 1.359, 11.615], [5.622, 3.816, 6.238], [9.032, 7.354, 6.081], [8.516, 5.862, 6.352], [8.438, 0.652, 11.393], [4.952, 2.414, 6.586], [0.568, 10.33, 12.484], [9.152, 8.893, 6.51], [4.192, 6.049, 6.081], [2.104, 0.169, 5.436], [2.278, 7.878, 5.395], [9.487, 4.816, 5.491], [3.051, 2.051, 10.177], [1.225, 0.133, 13.921], [5.515, 5.344, 6.753], [2.284, 7.912, 8.477], [5.297, 9.536, 10.435], [2.138, 6.531, 7.655], [2.01, 1.713, 7.624], [8.884, 10.346, 9.119], [1.373, 7.558, 11.485], [10.388, 4.982, 11.316], [7.974, 3.61, 10.695], [3.814, 0.082, 8.504], [1.738, 9.137, 7.581], [0.187, 5.14, 9.748], [0.583, 8.762, 12.194], [6.522, 6.705, 10.449], [6.935, 0.397, 12.182], [5.565, 10.084, 11.924], [0.465, 4.179, 5.916], [3.65, 2.209, 5.639], [4.263, 0.575, 12.163], [7.027, 9.414, 24.586], [1.779, 2.403, 24.603], [6.547, 6.501, 19.247], [1.779, 9.408, 24.591], [4.223, 5.9, 24.652], [0.695, 1.235, 15.48], [5.652, 2.403, 23.112], [9.467, 2.407, 24.649], [7.027, 2.41, 24.579], [0.406, 9.408, 23.119], [9.468, 5.91, 24.643], [2.697, 5.031, 20.166], [3.218, 9.671, 17.459], [2.481, 9.16, 20.234], [8.616, 2.668, 19.774], [3.858, 1.416, 17.577], [4.54, 3.994, 20.224], [1.779, 5.91, 24.602], [4.223, 2.398, 24.647], [0.409, 2.409, 23.128], [1.746, 3.092, 19.942], [8.466, 6.735, 18.116], [9.792, 4.158, 22.834], [3.491, 0.364, 20.808], [1.815, 7.656, 22.64], [2.778, 6.976, 18.196], [5.899, 2.714, 21.024], [7.491, 8.261, 19.897], [7.064, 7.657, 22.634], [1.208, 9.867, 18.456], [9.79, 7.659, 22.828], [0.3, 2.246, 21.026], [1.818, 4.16, 22.646], [8.322, 7.658, 24.216], [3.071, 0.65, 24.225], [7.47, 4.001, 20.632], [0.731, -0.423, 16.587], [7.065, 4.166, 22.63], [9.278, 0.762, 20.635], [4.222, 9.4, 24.65], [8.243, 5.827, 20.455], [9.468, 9.408, 24.642], [8.318, 0.658, 24.213], [7.062, 0.659, 22.628], [5.825, 9.25, 17.615], [0.416, 6.274, 20.951], [9.791, 0.661, 22.829], [4.535, 0.651, 22.828], [2.2, 1.072, 19.211], [5.589, 5.661, 20.973], [4.541, 4.154, 22.837], [3.071, 7.65, 24.225], [9.367, 1.712, 16.122], [2.1, 7.089, 20.158], [8.319, 4.158, 24.217], [9.439, 7.534, 20.274], [5.653, 9.404, 23.117], [1.031, 3.234, 14.532], [3.328, 2.432, 21.016], [7.582, 0.335, 19.657], [1.815, 0.663, 22.64], [4.539, 7.652, 22.834], [7.449, 6.263, 15.05], [7.028, 5.909, 24.596], [2.304, 1.814, 16.401], [0.409, 5.909, 23.125], [5.658, 5.904, 23.122], [3.074, 4.151, 24.23], [9.449, 2.54, 17.941], [5.754, 6.528, 17.261], [6.301, 4.42, 19.032], [4.061, 7.41, 15.682], [10.13, 0.69, 18.812], [6.927, 2.288, 14.89], [5.513, 6.122, 15.273], [5.078, 4.414, 15.491], [3.667, 3.249, 18.473], [5.112, 1.253, 16.103], [4.928, 7.754, 19.382], [7.71, 7.574, 12.253], [10.364, 5.917, 15.999], [5.182, 9.618, 21.089], [10.002, 9.424, 20.995], [8.678, 5.803, 16.531], [3.714, 9.874, 14.633], [0.604, 3.481, 18.253], [0.492, 7.968, 19.028], [4.233, 8.01, 17.563], [5.01, 6.228, 13.376], [8.355, 4.016, 16.972], [9.52, 0.295, 12.608], [6.173, 9.664, 19.446], [4.789, 0.638, 19.243], [2.23, 4.748, 16.499]]}, "run_times": ["melt and quench of 2 cells with the learned potential PET-MAD, 64 runs (166 atoms): 1,967 to 9,373 s each on 4 vCPUs (AMD EPYC, Intel Xeon).", "r²SCAN relaxation, 128 runs (166 atoms): 128 to 1,095 s each on 16 vCPUs (AMD EPYC, Intel Xeon).", "HSE06 single point, 4 runs (166 atoms): 546 to 1,048 s each on 16 vCPUs (AMD EPYC, Intel Xeon)."]}